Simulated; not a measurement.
{"formula": "La2ScPd4Sn3", "space_group": "P-4m2", "property": "Mössbauer parameters", "of": {"nucleus": "119Sn"}, "method": {"name": "r²SCAN", "program": "dft", "known_error": "In our tests its isomer shifts missed 27 measured ones by 0.12 mm/s on average, and its splittings were typically a quarter off, and too large for tin(II)."}, "notes": ["The parameters are for atoms at rest. Velocities are for the γ ray of 23.87 keV. The splitting has the sign of eQVzz, for the excited level's tabulated quadrupole moment Q of −132 mb (Stone, IAEA, INDC(NDS)-0833, 2021). A site's number counts its element's sites in the structure's order.", "The isomer shift is against CaSnO₃ or SnO₂, from the density at the nucleus by a straight line that is fitted to the measured shifts of 27 sites. How well it ranks similar crystals hasn't been tested.", "Spin–orbit coupling is left out, which can move the gradients at and beside Sn. In our tests it moved some heavy elements' by next to nothing, and Bi's in Bi₂Se₃ by over half.", "Where the asymmetry is near 1, the signs and Vzz's axis say little."], "structure": {"cell": {"a": 4.577, "c": 10.872}, "sites": [["La", "2g", 0, 0.5, 0.2667], ["Sc", "1a", 0, 0, 0], ["Pd", "1c", 0.5, 0.5, 0.5], ["Pd", "1d", 0, 0, 0.5], ["Pd", "2g", 0, 0.5, 0.8665], ["Sn", "1b", 0.5, 0.5, 0], ["Sn", "2g", 0, 0.5, 0.6269]], "relaxed_in": "r²SCAN", "starting_structure": "a calculated one from the Alexandria database"}, "values": {"sites": {"Sn1": {"isomer_shift_mm_per_s": 1.54, "quadrupole_splitting_mm_per_s": -0.51, "Vzz_1e21_V_per_m2": 6.2, "asymmetry": 0, "Vzz_axis": "along c"}, "Sn2": {"isomer_shift_mm_per_s": 1.7, "quadrupole_splitting_mm_per_s": 0.12, "Vzz_1e21_V_per_m2": 1.3, "asymmetry": 0.99}}, "mean_isomer_shift_mm_per_s": 1.65}, "ground_state": {"method": "r²SCAN", "program": "dft", "energy_above_hull_meV_per_atom": 55, "magnetic_order": "none"}, "notes_on_the_results": {"notes": ["At Sn2 the asymmetry is so near 1 that the quadrupole splitting and Vzz have no sign.", "By Löwdin's projections, Sn1's valence shell holds 1.38 s and 3.25 p electrons, of which the p orbital along the axis of Vzz holds 1.02 electrons, and the two across it 1.12 each on average; Sn2's valence shell holds 1.36 s and 2.95 p electrons, of which the p orbital along the axis of Vzz holds 0.96 electrons, and the two across it 1.00 each on average. These counts move charge from anions to cations, so they compare only between sites with like neighbours, and to about 0.03 electron. In our tests an imbalance of under 0.2 electron followed the gradient poorly. In a few test crystals an s electron was worth about +3.6 mm/s of shift, and a p electron −0.4."]}, "run_times": {"this_property": ["r²SCAN single point with electric field gradients (10 atoms, 1,690 k-points): 31 s on 16 vCPUs (AMD EPYC).", "r²SCAN single point with electric field gradients (10 atoms, 784 k-points): 86 s on 4 vCPUs (Intel Xeon).", "r²SCAN single point (10 atoms, 384 k-points): 48 s on 4 vCPUs (AMD EPYC).", "Together these used 17 vCPU-minutes."]}}